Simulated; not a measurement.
{"formula": "ScNi2Ge", "space_group": "Cmcm", "property": "electric field gradients and quadrupole couplings", "method": {"name": "r²SCAN", "program": "our DFT code", "known_error": "In our tests on 74 crystals, 83 quadrupole couplings of various elements lay typically 10% from the measured ones, and within 25% four times in five, though small ones can be far off."}, "notes": ["The gradients are for atoms at rest. Vzz is the tensor's principal value of largest size. A coupling is the size of eQVzz/h, for the isotope's tabulated quadrupole moment Q (Stone, IAEA, INDC(NDS)-0833, 2021).", "The gradient at Ni is less sure than the known error says. In our repeats of gradients over 0.3 × 10²¹ V/m² that passed our other checks, our DFT code's and VASP's sizes differed by over a quarter at 17 of 48 sites of Ni and 12 of 44 of Ir, against 4% of all others."], "caution": "Some of these results are doubtful; see the notes after them.", "structure": {"cell": {"a": 3.531, "b": 9.613, "c": 6.651}, "sites": [["Sc", "4c", 0, 0.0476, 0.25], ["Ni", "8f", 0, 0.364, 0.0551], ["Ge", "4c", 0, 0.7662, 0.25]], "relaxed_in": "r²SCAN", "starting_structure": "a calculated one from the Alexandria database"}, "values": {"sites": {"Sc": {"Vzz_1e21_V_per_m2": -1.4, "asymmetry": 0.43, "Vzz_axis": "along a", "isotope": "45Sc", "quadrupole_coupling_size_MHz": 7.44, "highest_NQR_line_MHz": 1.56}, "Ni": {"Vzz_1e21_V_per_m2": -2.2, "asymmetry": 0.99, "isotope": "61Ni", "quadrupole_coupling_size_MHz": 8.62, "highest_NQR_line_MHz": 4.97}, "Ge": {"Vzz_1e21_V_per_m2": 2.82, "asymmetry": 0.55, "isotope": "73Ge", "quadrupole_coupling_size_MHz": 13.4, "highest_NQR_line_MHz": 2.17}}}, "ground_state": {"method": "r²SCAN", "program": "our DFT code", "energy_above_hull_meV_per_atom": 67, "magnetic_order": "none"}, "notes_on_the_results": {"notes": ["At Ni and Ge, a coarser mesh of k-points may change the gradient by up to a quarter, or by 0.04 × 10²¹ V/m² where it is small.", "Where the asymmetry is near 1, Vzz's sign and axis say little.", "The remaining notes are on the crystal's structure and ground state.", "Another structure of this formula, one from Alexandria in space group P6_3/mmc, lies 40 meV per atom below the crystal."]}, "run_times": {"this_property": ["Our DFT code, r²SCAN single point with electric field gradients, 2 runs (8 atoms): 22 s (1,800 k-points) and 39 s (3,888 k-points) on 16 vCPUs (Intel Xeon)."]}}